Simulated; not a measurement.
{"material": "amorphous GaLaO₃ on monolayer WSe₂", "family": "amorphous insulators on monolayer channels", "design": {"channel": "WSe2", "host": "Ga", "guest": "La", "share": 0.5, "nitrogen": 0}, "what": "band alignment of amorphous GaLaO₃ and monolayer WSe₂, as the mean of 16 stacks", "method": "A stack is periodic, with one perfect trigonal prismatic sheet of 12 formula units between the two faces of a film of the insulator. The film was melted and quenched alone by the learned potential PET-MAD, with every mass set to 25 u, and four hydrogens on each face, which extra anions balance (two H₂O in an oxide). Restraints kept it within 21 Å, the anions apart, and each hydrogen on an anion near its face. That potential, with D3's dispersion, laid the sheet on the film and set the stack's height. Then r²SCAN+rVV10 relaxed its atoms for up to about eight steps at Γ, and r²SCAN at one other k-point lined up the sheet and the film's middle by the potentials at their atoms. The insulator's edges are medians over 6 cells of the glass alone, which PET-MAD quenched and r²SCAN relaxed. They are from PBE0 with 1/ε∞ of exact exchange, in one snapshot of PET-MAD's zero-point and 300 K vibrations. The sheet is cut from the 2H crystal, as r²SCAN+rVV10 relaxes that. Its edges are the free sheet's in HSE06, each moved as spin–orbit coupling moves r²SCAN's. The code is our DFT code, but for the crystal, the spin–orbit shifts and the glass's ε∞, which are VASP's. The optical permittivity is from r²SCAN in VASP.", "check_against_measurements": {"summary": "This method failed its check, against 20 barriers for holes by photoemission on MoS₂ and WS₂ of one or more layers. A change of insulator was 1.31 eV off (root mean square), where 0.5 was allowed and predicting no change gives 1.28. The values were 1.0 eV off, and the worst, one each of TiO₂ and ZnO, 2.5 eV. Three changes of channel on silica were 0.95 eV off, against 0.57. Six conduction edges by internal photoemission were from 0.4 eV too low to 1.4 eV too high. These figures are from before hydrogen was tethered to the anions in the melt. The channel's gap, which the barrier for electrons subtracts, is unchecked, as are the density, the permittivity and the bonds.", "properties": {}}, "caveats": ["The barriers rest on the dipoles of the film's faces, which the potential and the assumed amount of hydrogen set, and the standard errors leave that out. The potential feels no long-range field, and nothing keeps a film unpolarised. So a stack's barriers are for the film's middle, between faces whose own can differ by 2 eV. An insulator that is grown on a sheet may meet it quite differently, and its screening of the sheet's gap isn't included.", "A stack has a gap if r²SCAN gives it over 0.3 eV at its one k-point. The others are averaged in, and the mean is unsound if they are the majority.", "By our own rule, a cell is partly crystallised if its cations' strongest Bragg peak is over half a perfect crystal's. Glassy ones have 0.15 to 0.4 of it, and some lie between.", "The hybrid's gaps of these glasses can miss those of real films by about 2 eV either way. Silica's is 9.9 eV against a measured 8.9 (Afanas'ev and Stesmans, 2000).", "The quick quench leaves defects in some films, such as molecules of water, or silicon with under four anions."], "percent_of_stacks_with_a_gap": 100.0, "channel_gap_ev": 1.763, "values": {"electron_barrier_ev": 1.962, "hole_barrier_ev": 1.552, "insulator_gap_ev": 5.277, "density_g_cm3": 5.607, "optical_permittivity": 3.736}, "standard_errors_of_sampling": {"electron_barrier_ev": 0.103, "hole_barrier_ev": 0.11, "insulator_gap_ev": 0.118, "density_g_cm3": 0.024, "optical_permittivity": 0.027}, "standard_deviation_between_stacks_ev": 0.344, "with_the_glass_edges_from": {"r2scan": {"electron_barrier_ev": 1.343, "hole_barrier_ev": 0.518}, "hse06": {"electron_barrier_ev": 1.665, "hole_barrier_ev": 1.203}, "dielectric_dependent_pbe0_at_rest": {"electron_barrier_ev": 2.059, "hole_barrier_ev": 1.695}}, "partly_crystallised_but_counted_with_the_rest": {"stacks": "0 of 16", "cells_of_the_glass": "0 of 6"}, "estimate_for_four_sheets": {"how": "No such stack was calculated. Four free sheets' edges are placed by the potentials at their outermost sheet's atoms, in the monolayer's line-up. They are from a 6×6 k-mesh, which can widen the gap by about 0.1 eV.", "electron_barrier_ev": 2.078, "hole_barrier_ev": 1.609, "channel_gap_ev": 1.59}, "definitions": "The barrier for holes is the channel's valence edge less the insulator's, and that for electrons is the insulator's conduction edge less the channel's. By our own rule, the glass's valence edge passes over one filled level for every 20 anions, which in oxides usually puts it 0.2 to 0.7 eV under the highest, and with nitrogen can put it further. Its conduction edge passes over up to as many empty levels that are spread over fewer than ten atoms.", "run_times": ["r²SCAN and HSE06 on the channel in our DFT code, 2 runs (3 to 12 atoms): 24 to 45 s each on 16 vCPUs (AMD EPYC, Intel Xeon).", "melt, quench and vibrations of the glass with PET-MAD, 6 runs (105 atoms): 1,977 to 2,139 s each on 4 vCPUs (AMD EPYC).", "r²SCAN relaxation of the glass in our DFT code, 6 runs (105 atoms): 121 to 1,697 s each on 16 vCPUs (AMD EPYC).", "levels of the glass in our DFT code, once with HSE06 and twice with dielectric-dependent PBE0, 6 runs (105 atoms): 342 to 593 s each on 16 vCPUs (AMD EPYC, Intel Xeon).", "melt and quench of the film with PET-MAD, 16 runs (137 atoms): 2,317 to 4,117 s each on 4 vCPUs (AMD EPYC).", "relaxation of the sheet on the film with PET-MAD and D3, 16 runs (173 atoms): 213 to 679 s each on 4 vCPUs (AMD EPYC, Intel Xeon).", "r²SCAN+rVV10 relaxation of the stack in our DFT code, 16 runs (173 atoms): 102 to 231 s each on 16 vCPUs (AMD EPYC, Intel Xeon)."]}